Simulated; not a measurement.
{"fragment": "Cu(CF2C(O)CHC(CF3)O)(cod)", "formula": "CuC13H13O2F5", "abbreviations": {"cod": "1,5-cyclooctadiene, C8H12"}, "face": "η₂-CuAl(001)", "about": "Part of a network of reactions for the thermal atomic layer deposition of CuAl on itself. The slab was cut from the crystal at rev-vdW-DF2's lattice (a = 12.064, b = 4.085, c = 6.914 Å), and is 11.3 Å thick, with its lowest 70% of atoms held and Al and Cu outermost. That cell is monoclinic, with β = 124.9°. In rev-vdW-DF2 it had the lowest surface energy of 43 endings of 6 low-index faces that aren't polar, each in its smallest cell, at chemical potentials midway between those of the film's equilibria with its two neighbouring solids. In rev-vdW-DF2's tests of this slab with Cl, CO and an adatom, a finer k-mesh than the energies' moved an energy of adsorption by up to 0.02 eV (1.6%), a wider cell (where the site was the same) by 0.01 eV (1.1%), and more held layers by 0.05 eV (3.6%), where the percentages are of those energies' mean size. The film is taken to be this form of the crystal, though it may grow in another, or be amorphous.", "method": "Plane-wave PAW DFT. rev-vdW-DF2 made the structures and vibrations, from starts that learned potentials proposed, and r²SCAN+rVV10, optB88-vdW and RPBE are single points on those structures. optB88-vdW is close kin to rev-vdW-DF2, so their agreement shows little, and RPBE has no dispersion, so it binds large fragments too weakly. A star marks what is adsorbed. Each fragment is alone in its cell on a clean face, where a film that grows is crowded and rough. Energies are electronic, with no zero-point energy unless they say so. The slab is Al72Cu66, with its lowest 96 atoms held, in a cell of 1.48 nm² by 30 Å, with a dipole correction. Its k-mesh is 2×2 shifted for structures and 3×3 shifted for energies, which are extrapolated from a Gaussian smearing of 0.2 eV. Each energy had a search for lower electronic states. rev-vdW-DF2's also tested for a magnet, and the other methods have spin only where it found one. Free molecules and solids were relaxed in rev-vdW-DF2 too, in cells and meshes of their own, and each method has one cutoff for them and the slab. Atoms count as bonded within 1.22 times the sum of their covalent radii plus 0.1 Å, and hollows of different stacking aren't told apart. Wavenumbers are with the slab held still, so by the reduced mass the stretch of a bond to one of its atoms is too low, by up to about half where that atom is much the lighter.", "search": "The learned potential PET-MAD relaxed 112 starts, which were made by docking it at random sites. It then tried 96 changes to the lowest. Another learned potential relaxed 144 more starts. DFT relaxed 5 of the proposed structures.", "known_errors": ["Against 9 binding energies of H, O and small molecules on Ru, Rh and Ir, derived from measurements, the mean absolute error was 0.33 eV (29% of the mean size) in rev-vdW-DF2, 0.49 (43%) in r²SCAN+rVV10, 0.33 (29%) in optB88-vdW and 0.29 (25%) in RPBE. In rev-vdW-DF2, all of them were too strong. RPBE's error is mostly that of NH₃ and two alkanes, which it binds too weakly or not at all. In rev-vdW-DF2, 7 differences between them of over 0.2 eV (0.61 on average) were 25% off, and 100% had the right sign. So rev-vdW-DF2 missed our pass mark (0.2 eV and 25%, with differences under 50% off and 85% right in sign). Trends between faces are barely tested. No measured case had a halogen, a precursor or a large ligand, or was on Mo or a compound.", "In all 26 whole reactions that were checked against tabulated enthalpies (of metal halides, carbonyls and RuO₄), all four methods put the way from the gaseous precursor to the film too far uphill, by a mean 1.6 to 1.9 eV a molecule (47% to 57% of the mean size). Their spread doesn't show this error, and how it's shared among the steps is unknown.", "A random 75 early fragments were searched again, about three times as hard and from another seed. In rev-vdW-DF2 that found a state over 0.1 eV lower (3% of a mean formation energy) in 6 of them, by at most 0.8 eV. The larger ones among them had had about 50 to 65 starts on PET-MAD, where later ones have 112."], "first_starts_that_became_something_else_on_PET-MAD": {"Cu(cod)* + CF2C(O)CHC(CF3)O*": 25, "Cu(CF3C(O)CHC(CF)O)(cod)* + F*": 18, "Cu(cod)* + CF3C(O)CHC(CF)O* + F*": 17, "Cu(cod)* + CF2C(O)CHC(CF2)O* + F*": 5, "others": 17}, "formation_energy_eV": {"reaction": "Cu(solid) + 13 CH4(g) + 2 H2O(g) + 5 HF(g) → Cu(CF2C(O)CHC(CF3)O)(cod)* + 24 H2(g)", "rev-vdW-DF2": 14.73, "r²SCAN+rVV10": 16.4, "optB88-vdW": 13.94, "RPBE": 19.9, "range": "5.96 eV, 37% of their mean size (2.46 eV without RPBE)", "signs": "agree"}, "in_rev-vdW-DF2": {"bonded": "Cu to 1 Cu; O to 1 Al (×2); C to 1 Al (×2)", "bonds_to_the_slab_Å": {"Cu1–Cu(s)": [2.75], "O22–Al(s)": [1.81], "C26–Al(s)": [2.13], "O27–Al(s)": [1.87], "C32–Al(s)": [2.12]}, "own_bonds_Å": {"C2–C4": 1.35, "C4–C6": 1.5, "C6–C9": 1.54, "Cu1–C12": 2.03, "C9–C12": 1.51, "Cu1–C14": 2.09, "C12–C14": 1.39, "C14–C16": 1.52, "C2–C19": 1.5, "C16–C19": 1.54, "Cu1–O22": 2.07, "O22–C23": 1.37, "C23–C24": 1.36, "C24–C26": 1.49, "Cu1–O27": 2.05, "C26–O27": 1.44, "C26–C28": 1.51, "C28–F29": 1.36, "C28–F30": 1.37, "C28–F31": 1.37, "C23–C32": 1.51, "C32–F33": 1.4, "C32–F34": 1.41}, "bader_charge_e": -2.42, "bader_charges_e": {"Cu1": 0.67, "C2": -0.06, "C4": -0.06, "C6": 0.05, "C9": 0.05, "C12": -0.11, "C14": -0.11, "C16": 0.06, "C19": 0.04, "O22": -1.33, "C23": 0.49, "C24": -0.1, "C26": 0.02, "O27": -1.26, "C28": 1.67, "F29": -0.65, "F30": -0.63, "F31": -0.66, "C32": 0.53, "F33": -0.65, "F34": -0.65}, "work_function_eV": {"clean": 4.1, "with_it": 4.05}, "d_band_centre_of_the_bonded_atoms_when_clean_eV": -3.42, "largest_move_of_a_slab_atom_Å": 0.54, "poses_and_their_eV_above_it_on_the_structures_mesh": [["Cu to 1 Cu; O to 1 Al (×2); C to 1 Al (×2)", 0.0], ["Cu to 2 Al and 2 Cu; O to 1 Al (×2)", 0.11], ["Cu to 2 Al and 2 Cu; O to 1 Al (×2)", 0.15], ["Cu to 1 Al and 1 Cu; O to 1 Al (×2); C to 1 Al and 1 Cu; C to 1 Al; F to 1 Al", 0.46]], "structure_Å": "Cu1 0.00 0.00 2.48; C2 0.20 -1.50 4.71; H3 -0.40 -2.37 4.43; C4 -0.47 -0.44 5.20; H5 -1.56 -0.53 5.24; C6 0.12 0.84 5.72; H7 1.09 0.66 6.20; H8 -0.55 1.23 6.51; C9 0.25 1.93 4.65; H10 -0.76 2.30 4.37; H11 0.77 2.81 5.08; C12 0.96 1.54 3.38; H13 0.91 2.31 2.60; C14 1.90 0.53 3.18; H15 2.47 0.61 2.24; C16 2.50 -0.41 4.21; H17 3.49 -0.72 3.84; H18 2.68 0.15 5.14; C19 1.68 -1.68 4.50; H20 2.12 -2.21 5.36; H21 1.80 -2.38 3.65; O22 -0.52 -1.89 1.79; C23 -1.71 -2.37 2.25; C24 -2.77 -1.55 2.49; H25 -3.67 -2.01 2.89; C26 -2.96 -0.13 2.05; O27 -1.82 0.74 1.90; C28 -3.93 0.58 2.96; F29 -5.13 -0.06 3.06; F30 -3.47 0.73 4.24; F31 -4.20 1.86 2.54; C32 -1.82 -3.88 2.23; F33 -2.87 -4.27 3.06; F34 -0.66 -4.43 2.80; Cu(s) 0.66 0.52 -0.14; Al(s) -0.06 -1.88 0.04; Al(s) -3.61 -0.82 0.15; Al(s) -1.54 1.75 0.35; Al(s) -2.21 -4.63 0.29"}, "run_times": ["a search for a fragment's poses with the learned potential PET-MAD (172 atoms): 2,373 s on 16 vCPUs (AMD EPYC).", "relaxations with a learned potential, and not DFT (172 atoms): 50 s on one shared H100.", "rev-vdW-DF2 relaxation of a slab, 6 runs (138 to 172 atoms): 83 to 2,731 s each on 16 vCPUs (AMD EPYC, Intel Xeon).", "rev-vdW-DF2 single point on a slab, with a search for lower electronic states, 2 runs (138 atoms): 58 to 892 s each on 16 vCPUs (AMD EPYC, Intel Xeon).", "r²SCAN+rVV10 single point on a slab, with a search for lower electronic states, 2 runs (138 to 172 atoms): 311 to 1,235 s each on 16 vCPUs (AMD EPYC, Intel Xeon).", "optB88-vdW single point on a slab, with a search for lower electronic states, 2 runs (138 to 172 atoms): 238 to 432 s each on 16 vCPUs (Intel Xeon).", "RPBE single point on a slab, with a search for lower electronic states, 2 runs (138 to 172 atoms): 86 to 166 s each on 16 vCPUs (AMD EPYC, Intel Xeon).", "a run of the DFT code that needed more memory (172 atoms): 676 s on 16 vCPUs (AMD EPYC).", "rev-vdW-DF2 single point on a slab, with a search for lower electronic states (172 atoms): 486 s on 32 vCPUs (Intel Xeon).", "rev-vdW-DF2 force constants of an adsorbate by finite differences in the DFT code, 6 runs (172 atoms): 1,086 to 4,183 s each on 16 vCPUs (AMD EPYC, Intel Xeon)."]}